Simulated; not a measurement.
{"formula": "Na4TcN3", "space_group": "Cc", "property": "spin–orbit splittings at the band edges", "method": {"name": "r²SCAN with spin–orbit coupling", "program": "dft", "known_error": "In our tests on 11 semiconductors with no atom heavier than tellurium, r²SCAN's split-off energies were typically 5% under the measured ones (in Carrier and Wei, arXiv:cond-mat/0403409), while its gaps are usually too narrow, and its spin splittings have had only one test against measurement (Sakano et al., arXiv:1205.3005)."}, "notes": ["The bands, and so the gap, were made self-consistent with spin–orbit coupling, with no atom moved.", "Coordinates of k are in the reciprocal axes of the conventional cell.", "The remaining notes are on the crystal's structure and ground state.", "The gap in r²SCAN is typically 20 to 30% too narrow, by our tests."], "values": {"r²SCAN_gap_without_the_coupling_eV": 2.06, "r²SCAN_gap_with_the_coupling_eV": 2.05, "valence_top_at": "near k = (0.42, 0.45, 0)", "conduction_bottom_at": "near k = (0, 0.07, 0)", "valence_spin_splitting_meV": 4, "valence_spin_splitting_coefficient_α_eV_Å": "under 0.05", "conduction_spin_splitting_meV": 17, "conduction_spin_splitting_coefficient_α_eV_Å": 0.13}, "structure": {"cell": {"a": 10.833, "b": 5.971, "c": 8.816, "beta": 114.5}, "sites": [["Na", "4a", 0, 0.1394, 0], ["Na", "4a", 0.0797, 0.3053, 0.6815], ["Na", "4a", 0.1931, 0.1657, 0.4056], ["Na", "4a", 0.2778, 0.3238, 0.0725], ["Tc", "4a", 0.407, 0.1518, 0.7949], ["N", "4a", 0.055, 0.4918, 0.913], ["N", "4a", 0.2449, 0.019, 0.6888], ["N", "4a", 0.4402, 0.4202, 0.7333]], "relaxed_in": "r²SCAN", "starting_structure": "a guess, made by putting other elements into another crystal's structure, and relaxing or resizing it with learned potentials"}, "ground_state": {"method": "r²SCAN", "program": "dft", "energy_above_hull_meV_per_atom": 7, "magnetic_order": "none"}, "notes_on_the_results": {"notes": ["Without the coupling, neither edge is a threefold level that lies clear of the other bands, so no split-off energy is given.", "Spins at the valence edge: the band's two branches lie 3.5 meV apart. The edge lies 0.075 Å⁻¹ from the zone-boundary point k = (0.5, 0.5, 0), where time reversal makes them meet, and under 1 meV higher than the band there. Near that point they have no splitting that is linear in k, or one with a coefficient under 0.05 eV Å. The fit gives about 0.035, which is too small to be resolved here.", "Spins at the conduction edge: the band's two branches lie 17 meV apart. The edge lies 0.070 Å⁻¹ from Γ, where time reversal makes them meet, and 4.6 meV lower than the band there. Near Γ they part by 2αk, with a linear coefficient α of 0.13 eV Å along [0 1 0], 0.08 roughly along [3 0 1], and next to nothing at right angles to both. The spins mix Rashba's pattern with Dresselhaus's. Their component along any one axis makes up at most 74% of their squared length, with each direction of k weighted by its splitting squared. Rashba's pattern makes up 81% of the spins' squared length, with the same weights."]}, "run_times": {"this_property": ["r²SCAN+SOC single point with band energies (16 atoms, 45 k-points, with a search for the band edges over many further k-points): 63 s on 16 vCPUs (Intel Xeon)."]}}